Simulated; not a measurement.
{"material": "amorphous Nb₀.₇Ti₀.₃O₁.₄₃N₀.₆₁ on Si", "family": "amorphous insulators on silicon, germanium and other cubic channels", "design": {"channel": "Si", "host": "Nb", "guest": "Ti", "share": 0.3, "nitrogen": 0.3}, "what": "one periodic stack of amorphous Nb₀.₇Ti₀.₃O₁.₄₃N₀.₆₁ and Si(001), with two interfaces", "formula": "Nb28Ti12N28O68Si88", "method": "A stack is periodic, with two abrupt interfaces on Si(001), and has no native oxide, interlayer, hydrogen or fixed charge. The insulator has just enough extra anions to take the electrons of the faces' cut bonds. The insulator was melted and quenched between the faces by the learned potential PET-MAD, with every mass set to 25 u, under restraints that keep the channel whole, its back bonds free of anions, the anions apart and the film unpolarised. Then r²SCAN relaxed it for up to about eight steps at one k-point, with the channel's inner planes held, and lined up the two sides by the potentials at their atoms. The insulator's edges are medians over 6 cells of the glass alone, which PET-MAD quenched and r²SCAN relaxed. They are from PBE0 with 1/ε∞ of exact exchange, in one snapshot of PET-MAD's zero-point and 300 K vibrations. The channel's edges are HSE06's at r²SCAN's lattice, with the valence edge raised as spin–orbit coupling raises r²SCAN's. The code is our DFT code, but for the channel's lattice and spin–orbit shift and the glass's ε∞, which are VASP's.", "check_against_measurements": {"summary": "This method failed its check, against internal photoemission from one group on 12 channels and photoemission from seven groups on silicon. Between channels, a change in the insulator's conduction edge over the channel's valence edge was 0.68 eV off (root mean square), where 0.5 was allowed and predicting no change gives 0.70. A change of insulator was 0.69 eV off for electrons, against 0.64, and 0.87 for holes, against 0.92. Without silica, both were about twice as far off as predicting no change. Against internal photoemission, the conduction edges of insulators other than silica lay 0.5 eV too low on silicon, on average, and 0.5 eV too high on germanium. Barriers for holes were 0.7 eV too high on average, and Al₂O₃'s and HfO₂'s on silicon 0.9 to 2.3 eV too high. Nine of the alloy channels weren't compared, SiGe among them. The channel's gap, which the barrier for electrons subtracts, is unchecked, as are the density, the permittivity and the bonds.", "properties": {}}, "caveats": ["The potential feels no long-range field, and it sets where the ions near the interface end up, and so the interface's dipole. Melting eight pairs again in r²SCAN moved their mean barriers by up to 0.7 eV, and the standard errors leave that out.", "A stack has a gap if r²SCAN gives it over 0.3 eV at its one k-point. The others are averaged in, and the mean is unsound if they are the majority.", "By our own rule, a cell is partly crystallised if its cations' strongest Bragg peak is over half a perfect crystal's. Glassy ones have 0.15 to 0.4 of it, and some lie between.", "The hybrid's gaps of these glasses can miss those of real films by about 2 eV either way. Silica's is 9.9 eV against a measured 8.9 (Afanas'ev and Stesmans, 2000)."], "this_stack": {"electron_barrier_ev": null, "hole_barrier_ev": null, "r2scan_gap_at_one_k_point_ev": 0.287}, "mean_of_all_stacks": {"electron_barrier_ev": null, "hole_barrier_ev": null, "percent_with_a_gap": 20.0}, "partly_crystallised": false, "strongest_bragg_peak_of_the_cations": 0.187, "mean_atom_of_the_channel_faces": {"bonds_to_insulator_anions": 2.0, "bonds_to_insulator_cations": 0.062, "bonds_along_the_face": 0.0, "share_with_under_four_bonds": 0.0}, "largest_force_left_ev_angstrom": 0.061, "quench_ps": 14.1, "structure_from_learned_potential": {"lattice_angstrom": [[10.88, 0.0, 0.0], [0.0, 10.88, 0.0], [0.0, 0.0, 31.196]], "sites_fractional": [["Si", 0.0588, 0.0517, 0.4467], ["Si", 0.2597, 0.2616, 0.4316], ["Si", 0.0281, 0.5306, 0.4436], ["Si", 0.2455, 0.7218, 0.4218], ["Si", 0.5006, 0.0304, 0.4335], ["Si", 0.7233, 0.2237, 0.4416], ["Si", 0.4684, 0.4546, 0.435], ["Si", 0.7258, 0.7804, 0.4452], ["Si", 0.1174, 0.3822, 0.394], ["Si", 0.3737, 0.136, 0.3862], ["Si", 0.1269, 0.8871, 0.3956], ["Si", 0.3798, 0.6006, 0.3847], ["Si", 0.6293, 0.3677, 0.3945], ["Si", 0.8848, 0.1283, 0.4009], ["Si", 0.6152, 0.8843, 0.392], ["Si", 0.8657, 0.6345, 0.4033], ["Si", 0.9962, 0.2509, 0.3512], ["Si", 0.2498, 0.0001, 0.3479], ["Si", 0.9946, 0.7543, 0.3536], ["Si", 0.242, 0.4896, 0.3454], ["Si", 0.5068, 0.255, 0.3467], ["Si", 0.7568, 0.0031, 0.3517], ["Si", 0.5001, 0.7479, 0.3485], ["Si", 0.7529, 0.5044, 0.3534], ["Si", 0.125, 0.125, 0.3052], ["Si", 0.375, 0.375, 0.3052], ["Si", 0.125, 0.625, 0.3052], ["Si", 0.375, 0.875, 0.3052], ["Si", 0.625, 0.125, 0.3052], ["Si", 0.875, 0.375, 0.3052], ["Si", 0.625, 0.625, 0.3052], ["Si", 0.875, 0.875, 0.3052], ["Si", 0.0, 0.0, 0.2616], ["Si", 0.25, 0.25, 0.2616], ["Si", 0.0, 0.5, 0.2616], ["Si", 0.25, 0.75, 0.2616], ["Si", 0.5, 0.0, 0.2616], ["Si", 0.75, 0.25, 0.2616], ["Si", 0.5, 0.5, 0.2616], ["Si", 0.75, 0.75, 0.2616], ["Si", 0.125, 0.375, 0.218], ["Si", 0.375, 0.125, 0.218], ["Si", 0.125, 0.875, 0.218], ["Si", 0.375, 0.625, 0.218], ["Si", 0.625, 0.375, 0.218], ["Si", 0.875, 0.125, 0.218], ["Si", 0.625, 0.875, 0.218], ["Si", 0.875, 0.625, 0.218], ["Si", 0.0, 0.25, 0.1744], ["Si", 0.25, 0.0, 0.1744], ["Si", 0.0, 0.75, 0.1744], ["Si", 0.25, 0.5, 0.1744], ["Si", 0.5, 0.25, 0.1744], ["Si", 0.75, 0.0, 0.1744], ["Si", 0.5, 0.75, 0.1744], ["Si", 0.75, 0.5, 0.1744], ["Si", 0.125, 0.125, 0.1308], ["Si", 0.375, 0.375, 0.1308], ["Si", 0.125, 0.625, 0.1308], ["Si", 0.375, 0.875, 0.1308], ["Si", 0.625, 0.125, 0.1308], ["Si", 0.875, 0.375, 0.1308], ["Si", 0.625, 0.625, 0.1308], ["Si", 0.875, 0.875, 0.1308], ["Si", 0.9859, 0.0106, 0.0872], ["Si", 0.2484, 0.253, 0.0856], ["Si", 0.9943, 0.5048, 0.0861], ["Si", 0.2456, 0.7569, 0.086], ["Si", 0.498, 0.9979, 0.0883], ["Si", 0.7477, 0.2538, 0.0846], ["Si", 0.4908, 0.5034, 0.0859], ["Si", 0.7496, 0.7529, 0.0866], ["Si", 0.1205, 0.3832, 0.0423], ["Si", 0.3679, 0.1123, 0.0446], ["Si", 0.1087, 0.8853, 0.0463], ["Si", 0.3658, 0.6297, 0.0402], ["Si", 0.6105, 0.3733, 0.0424], ["Si", 0.8696, 0.1321, 0.0366], ["Si", 0.6233, 0.8784, 0.0437], ["Si", 0.8658, 0.6265, 0.0407], ["Si", 0.0162, 0.2494, 0.9948], ["Si", 0.2064, 0.0286, 0.0005], ["Si", 0.0066, 0.7465, 0.0], ["Si", 0.2136, 0.5342, 0.9953], ["Si", 0.4993, 0.2225, 0.0006], ["Si", 0.7145, 0.0221, 0.9961], ["Si", 0.5155, 0.7381, 0.0005], ["Si", 0.7112, 0.5213, 0.9997], ["O", 0.6724, 0.7754, 0.8975], ["O", 0.0211, 0.1629, 0.6841], ["N", 0.4887, 0.593, 0.7121], ["N", 0.3991, 0.4998, 0.5843], ["Nb", 0.5359, 0.4026, 0.7071], ["N", 0.9658, 0.548, 0.5843], ["Ti", 0.1026, 0.2543, 0.7203], ["N", 0.9657, 0.8188, 0.9529], ["N", 0.0867, 0.4832, 0.8646], ["O", 0.1126, 0.6439, 0.9877], ["Nb", 0.177, 0.7225, 0.7833], ["O", 0.5396, 0.6838, 0.6252], ["N", 0.847, 0.0495, 0.7599], ["N", 0.8848, 0.8555, 0.5846], ["Nb", 0.3757, 0.2644, 0.7799], ["Ti", 0.1832, 0.6903, 0.5208], ["Nb", 0.619, 0.6566, 0.6766], ["O", 0.3322, 0.8478, 0.6351], ["Nb", 0.7248, 0.9716, 0.7988], ["N", 0.7624, 0.2648, 0.4916], ["O", 0.736, 0.965, 0.9474], ["O", 0.6075, 0.1258, 0.9805], ["Nb", 0.0098, 0.7173, 0.5909], ["O", 0.7544, 0.2435, 0.807], ["N", 0.2477, 0.4795, 0.9446], ["Nb", 0.2497, 0.0214, 0.5071], ["N", 0.6451, 0.288, 0.8891], ["Nb", 0.6633, 0.1066, 0.9042], ["O", 0.8525, 0.9707, 0.6638], ["O", 0.71, 0.3532, 0.5811], ["O", 0.1361, 0.9504, 0.6983], ["O", 0.0015, 0.2243, 0.8398], ["Nb", 0.2723, 0.5552, 0.8891], ["O", 0.2216, 0.9832, 0.8793], ["N", 0.3362, 0.0878, 0.8003], ["O", 0.4892, 0.2319, 0.7341], ["O", 0.6126, 0.7647, 0.4817], ["O", 0.857, 0.3579, 0.6737], ["O", 0.8448, 0.5345, 0.7823], ["N", 0.0203, 0.7502, 0.5256], ["N", 0.1884, 0.1444, 0.4602], ["Nb", 0.2301, 0.013, 0.7592], ["Ti", 0.2112, 0.8061, 0.6763], ["O", 0.4433, 0.8391, 0.5629], ["O", 0.9776, 0.9212, 0.879], ["Ti", 0.3726, 0.0157, 0.8589], ["O", 0.5692, 0.5247, 0.8219], ["O", 0.3802, 0.1689, 0.6225], ["N", 0.1941, 0.6986, 0.579], ["O", 0.8219, 0.4269, 0.8628], ["Nb", 0.15, 0.3262, 0.8484], ["O", 0.8081, 0.1845, 0.9315], ["Nb", 0.9189, 0.8979, 0.5232], ["O", 0.3697, 0.7489, 0.4505], ["O", 0.7941, 0.1635, 0.6168], ["O", 0.3822, 0.3019, 0.5451], ["N", 0.8909, 0.681, 0.8807], ["Nb", 0.6564, 0.3644, 0.8377], ["Ti", 0.2482, 0.2886, 0.9483], ["O", 0.6151, 0.6311, 0.986], ["O", 0.3136, 0.4201, 0.856], ["N", 0.0527, 0.9985, 0.4999], ["O", 0.074, 0.1107, 0.761], ["O", 0.0767, 0.7635, 0.6479], ["Nb", 0.9369, 0.5617, 0.844], ["Nb", 0.2868, 0.5139, 0.6995], ["Nb", 0.4543, 0.5949, 0.7842], ["Nb", 0.1234, 0.8721, 0.9121], ["O", 0.5034, 0.7584, 0.7735], ["N", 0.0217, 0.6686, 0.7979], ["O", 0.966, 0.2861, 0.5507], ["Nb", 0.3737, 0.6778, 0.5942], ["O", 0.5155, 0.51, 0.4818], ["N", 0.6, 0.9865, 0.6037], ["N", 0.6629, 0.4746, 0.6699], ["O", 0.4613, 0.0156, 0.6771], ["N", 0.1431, 0.1627, 0.9809], ["Nb", 0.4523, 0.8133, 0.5], ["N", 0.3547, 0.3627, 0.4574], ["O", 0.4404, 0.8659, 0.8589], ["O", 0.7542, 0.4545, 0.9557], ["N", 0.7332, 0.0188, 0.8588], ["O", 0.3325, 0.8887, 0.7307], ["N", 0.7602, 0.8056, 0.7934], ["Nb", 0.0526, 0.4366, 0.5513], ["Nb", 0.4342, 0.9873, 0.6092], ["Nb", 0.9568, 0.9995, 0.7079], ["O", 0.4702, 0.807, 0.9569], ["O", 0.2057, 0.6744, 0.7235], ["O", 0.1429, 0.6385, 0.4508], ["Nb", 0.8457, 0.8363, 0.9067], ["O", 0.1471, 0.4136, 0.7015], ["Ti", 0.422, 0.1717, 0.6802], ["O", 0.807, 0.0497, 0.546], ["O", 0.3772, 0.6564, 0.5269], ["N", 0.4233, 0.9843, 0.4798], ["O", 0.3756, 0.3807, 0.6662], ["Ti", 0.7764, 0.9949, 0.6065], ["O", 0.1648, 0.8945, 0.7963], ["O", 0.9929, 0.4772, 0.4904], ["O", 0.9488, 0.3229, 0.75], ["O", 0.2695, 0.1768, 0.7183], ["O", 0.4993, 0.2892, 0.8178], ["O", 0.2465, 0.8478, 0.5067], ["N", 0.4008, 0.2647, 0.9623], ["O", 0.9749, 0.3323, 0.9526], ["O", 0.664, 0.3991, 0.7508], ["Ti", 0.3362, 0.3436, 0.6014], ["N", 0.3802, 0.4414, 0.752], ["Ti", 0.825, 0.345, 0.9202], ["O", 0.1981, 0.3083, 0.789], ["Nb", 0.8007, 0.2333, 0.5473], ["O", 0.4317, 0.6219, 0.8954], ["N", 0.8008, 0.6336, 0.7068], ["O", 0.2949, 0.6214, 0.6518], ["Nb", 0.8057, 0.4597, 0.7203], ["O", 0.5811, 0.256, 0.6643], ["O", 0.5742, 0.0009, 0.7696], ["N", 0.3011, 0.6378, 0.8126], ["O", 0.4884, 0.0845, 0.8935], ["O", 0.1839, 0.7226, 0.8952], ["Nb", 0.911, 0.1978, 0.7893], ["Nb", 0.3817, 0.4597, 0.5196], ["O", 0.6194, 0.8243, 0.6985], ["Ti", 0.7254, 0.3125, 0.638], ["O", 0.2156, 0.927, 0.9609], ["Nb", 0.8678, 0.711, 0.7604], ["O", 0.2064, 0.5037, 0.5201], ["O", 0.216, 0.2323, 0.8925], ["O", 0.3083, 0.0474, 0.5605], ["O", 0.6156, 0.1186, 0.4466], ["Ti", 0.5104, 0.7694, 0.9012], ["O", 0.8248, 0.862, 0.4727], ["Ti", 0.5065, 0.8864, 0.7347], ["O", 0.1754, 0.3699, 0.5921], ["O", 0.9608, 0.8363, 0.7328]]}, "structure_after_r2scan": {"lattice_angstrom": [[10.88, 0.0, 0.0], [0.0, 10.88, 0.0], [0.0, 0.0, 31.196]], "sites_fractional": [["Si", 0.067, 0.0468, 0.4461], ["Si", 0.2634, 0.2605, 0.4314], ["Si", 0.0318, 0.5295, 0.4429], ["Si", 0.248, 0.7192, 0.4205], ["Si", 0.5084, 0.0293, 0.4331], ["Si", 0.7301, 0.2201, 0.4404], ["Si", 0.473, 0.4552, 0.4328], ["Si", 0.7329, 0.7756, 0.4434], ["Si", 0.1193, 0.3805, 0.3945], ["Si", 0.3776, 0.1343, 0.3868], ["Si", 0.1316, 0.886, 0.3954], ["Si", 0.3821, 0.5991, 0.3834], ["Si", 0.6334, 0.3654, 0.3942], ["Si", 0.8903, 0.1255, 0.4005], ["Si", 0.62, 0.8826, 0.3918], ["Si", 0.8688, 0.6317, 0.4029], ["Si", 0.998, 0.2513, 0.3507], ["Si", 0.2521, 0.001, 0.3477], ["Si", 0.9965, 0.7544, 0.3533], ["Si", 0.2419, 0.4888, 0.3451], ["Si", 0.5075, 0.2549, 0.3465], ["Si", 0.7583, 0.0036, 0.3511], ["Si", 0.5014, 0.7488, 0.3481], ["Si", 0.7539, 0.5035, 0.3525], ["Si", 0.125, 0.125, 0.3052], ["Si", 0.375, 0.375, 0.3052], ["Si", 0.125, 0.625, 0.3052], ["Si", 0.375, 0.875, 0.3052], ["Si", 0.625, 0.125, 0.3052], ["Si", 0.875, 0.375, 0.3052], ["Si", 0.625, 0.625, 0.3052], ["Si", 0.875, 0.875, 0.3052], ["Si", 0.0, 0.0, 0.2616], ["Si", 0.25, 0.25, 0.2616], ["Si", 0.0, 0.5, 0.2616], ["Si", 0.25, 0.75, 0.2616], ["Si", 0.5, 0.0, 0.2616], ["Si", 0.75, 0.25, 0.2616], ["Si", 0.5, 0.5, 0.2616], ["Si", 0.75, 0.75, 0.2616], ["Si", 0.125, 0.375, 0.218], ["Si", 0.375, 0.125, 0.218], ["Si", 0.125, 0.875, 0.218], ["Si", 0.375, 0.625, 0.218], ["Si", 0.625, 0.375, 0.218], ["Si", 0.875, 0.125, 0.218], ["Si", 0.625, 0.875, 0.218], ["Si", 0.875, 0.625, 0.218], ["Si", 0.0, 0.25, 0.1744], ["Si", 0.25, 0.0, 0.1744], ["Si", 0.0, 0.75, 0.1744], ["Si", 0.25, 0.5, 0.1744], ["Si", 0.5, 0.25, 0.1744], ["Si", 0.75, 0.0, 0.1744], ["Si", 0.5, 0.75, 0.1744], ["Si", 0.75, 0.5, 0.1744], ["Si", 0.125, 0.125, 0.1308], ["Si", 0.375, 0.375, 0.1308], ["Si", 0.125, 0.625, 0.1308], ["Si", 0.375, 0.875, 0.1308], ["Si", 0.625, 0.125, 0.1308], ["Si", 0.875, 0.375, 0.1308], ["Si", 0.625, 0.625, 0.1308], ["Si", 0.875, 0.875, 0.1308], ["Si", 0.9889, 0.0078, 0.0874], ["Si", 0.2519, 0.2495, 0.0864], ["Si", 0.9965, 0.5032, 0.0868], ["Si", 0.2482, 0.7551, 0.0866], ["Si", 0.5007, 0.9954, 0.0885], ["Si", 0.7493, 0.252, 0.0849], ["Si", 0.4945, 0.5011, 0.0862], ["Si", 0.7521, 0.7503, 0.0868], ["Si", 0.125, 0.3805, 0.0442], ["Si", 0.3728, 0.1104, 0.045], ["Si", 0.1132, 0.8828, 0.0468], ["Si", 0.3716, 0.6301, 0.0413], ["Si", 0.613, 0.37, 0.0423], ["Si", 0.8736, 0.1303, 0.0373], ["Si", 0.6275, 0.8764, 0.0438], ["Si", 0.869, 0.623, 0.041], ["Si", 0.0232, 0.2477, 0.997], ["Si", 0.2123, 0.0262, 0.0021], ["Si", 0.0139, 0.74, 0.0019], ["Si", 0.2212, 0.5305, 0.999], ["Si", 0.506, 0.2176, 0.001], ["Si", 0.722, 0.0192, 0.9969], ["Si", 0.5223, 0.7353, 0.0009], ["Si", 0.7156, 0.5164, 0.0005], ["O", 0.6931, 0.7624, 0.9014], ["O", 0.0436, 0.145, 0.681], ["N", 0.5037, 0.5839, 0.7095], ["N", 0.408, 0.4938, 0.5822], ["Nb", 0.5554, 0.3925, 0.7038], ["N", 0.9773, 0.5404, 0.584], ["Ti", 0.1221, 0.2384, 0.7169], ["N", 0.9752, 0.8093, 0.9538], ["N", 0.105, 0.4748, 0.8673], ["O", 0.1195, 0.638, 0.9896], ["Nb", 0.1962, 0.7134, 0.7807], ["O", 0.552, 0.6771, 0.6229], ["N", 0.8733, 0.036, 0.7607], ["N", 0.8971, 0.8498, 0.5845], ["Nb", 0.3974, 0.2466, 0.7781], ["Ti", 0.1946, 0.6842, 0.5188], ["Nb", 0.6331, 0.6431, 0.673], ["O", 0.3446, 0.8422, 0.6333], ["Nb", 0.7483, 0.9583, 0.798], ["N", 0.7754, 0.2601, 0.4905], ["O", 0.7478, 0.9629, 0.948], ["O", 0.6159, 0.1228, 0.9811], ["Nb", 0.0213, 0.7103, 0.5885], ["O", 0.7766, 0.2376, 0.8053], ["N", 0.2596, 0.4735, 0.9489], ["Nb", 0.2625, 0.0187, 0.5064], ["N", 0.658, 0.2793, 0.8868], ["Nb", 0.6807, 0.0975, 0.9042], ["O", 0.868, 0.9623, 0.665], ["O", 0.7287, 0.3454, 0.5799], ["O", 0.1576, 0.9359, 0.6992], ["O", 0.0225, 0.2234, 0.8379], ["Nb", 0.2859, 0.5474, 0.8945], ["O", 0.2489, 0.9669, 0.8777], ["N", 0.3605, 0.0727, 0.7982], ["O", 0.5114, 0.2241, 0.7313], ["O", 0.6207, 0.7574, 0.4799], ["O", 0.8778, 0.3517, 0.6728], ["O", 0.8711, 0.5188, 0.7807], ["N", 0.0324, 0.7442, 0.5253], ["N", 0.1951, 0.1412, 0.4609], ["Nb", 0.2514, 0.9981, 0.7567], ["Ti", 0.2264, 0.7882, 0.6733], ["O", 0.4567, 0.8322, 0.5613], ["O", 0.9966, 0.9151, 0.8797], ["Ti", 0.3991, 0.0005, 0.8569], ["O", 0.5867, 0.5159, 0.8223], ["O", 0.3998, 0.1602, 0.6218], ["N", 0.2068, 0.6863, 0.5783], ["O", 0.8368, 0.4229, 0.8635], ["Nb", 0.1757, 0.3204, 0.8498], ["O", 0.8206, 0.1817, 0.9311], ["Nb", 0.9268, 0.8938, 0.5214], ["O", 0.3698, 0.7474, 0.4503], ["O", 0.8139, 0.1555, 0.616], ["O", 0.3939, 0.2931, 0.5425], ["N", 0.9138, 0.6742, 0.8797], ["Nb", 0.6762, 0.3581, 0.8369], ["Ti", 0.2562, 0.2821, 0.9495], ["O", 0.6199, 0.6264, 0.9863], ["O", 0.3321, 0.4112, 0.8618], ["N", 0.0589, 0.9906, 0.499], ["O", 0.0974, 0.1048, 0.7596], ["O", 0.0891, 0.7584, 0.6462], ["Nb", 0.9593, 0.552, 0.8442], ["Nb", 0.3063, 0.5028, 0.6982], ["Nb", 0.4748, 0.5823, 0.7826], ["Nb", 0.1416, 0.8683, 0.9116], ["O", 0.5319, 0.7422, 0.7714], ["N", 0.0426, 0.6584, 0.7977], ["O", 0.9808, 0.2783, 0.5486], ["Nb", 0.3845, 0.6711, 0.5916], ["O", 0.5241, 0.5076, 0.4798], ["N", 0.6152, 0.9803, 0.6029], ["N", 0.68, 0.466, 0.6662], ["O", 0.4778, 0.0017, 0.6768], ["N", 0.1499, 0.1609, 0.9828], ["Nb", 0.4604, 0.8076, 0.4975], ["N", 0.3596, 0.3642, 0.4562], ["O", 0.4691, 0.852, 0.8575], ["O", 0.7604, 0.4492, 0.9562], ["N", 0.7501, 0.011, 0.8578], ["O", 0.3533, 0.8686, 0.7321], ["N", 0.7824, 0.7914, 0.7948], ["Nb", 0.0638, 0.4308, 0.5497], ["Nb", 0.4488, 0.9773, 0.6067], ["Nb", 0.9758, 0.9849, 0.7077], ["O", 0.4809, 0.8041, 0.9563], ["O", 0.2165, 0.6591, 0.7218], ["O", 0.1473, 0.6362, 0.4506], ["Nb", 0.8639, 0.8268, 0.9074], ["O", 0.1697, 0.3992, 0.7], ["Ti", 0.4434, 0.1581, 0.6783], ["O", 0.8171, 0.0412, 0.5448], ["O", 0.3861, 0.6516, 0.5247], ["N", 0.4307, 0.9809, 0.4793], ["O", 0.3961, 0.3747, 0.6641], ["Ti", 0.7909, 0.9876, 0.6053], ["O", 0.1813, 0.8857, 0.7947], ["O", 0.0011, 0.4775, 0.4906], ["O", 0.9727, 0.3108, 0.7478], ["O", 0.2912, 0.1624, 0.7171], ["O", 0.5173, 0.2799, 0.8158], ["O", 0.254, 0.846, 0.5087], ["N", 0.4088, 0.2577, 0.9618], ["O", 0.9841, 0.331, 0.9542], ["O", 0.6798, 0.3936, 0.7485], ["Ti", 0.35, 0.3357, 0.5982], ["N", 0.4031, 0.4297, 0.7492], ["Ti", 0.8396, 0.3435, 0.9214], ["O", 0.2284, 0.3005, 0.791], ["Nb", 0.8158, 0.2252, 0.5452], ["O", 0.4473, 0.6128, 0.8981], ["N", 0.816, 0.6213, 0.7079], ["O", 0.3121, 0.6187, 0.6517], ["Nb", 0.8265, 0.4496, 0.7201], ["O", 0.6019, 0.2462, 0.6623], ["O", 0.5996, 0.9851, 0.7678], ["N", 0.3221, 0.6292, 0.8093], ["O", 0.5063, 0.0743, 0.8933], ["O", 0.2011, 0.7151, 0.8978], ["Nb", 0.9335, 0.1904, 0.7885], ["Nb", 0.3921, 0.4522, 0.5167], ["O", 0.6412, 0.8104, 0.6964], ["Ti", 0.7465, 0.3043, 0.6362], ["O", 0.2225, 0.9286, 0.9611], ["Nb", 0.8886, 0.699, 0.7602], ["O", 0.2173, 0.4969, 0.5192], ["O", 0.222, 0.2191, 0.894], ["O", 0.3247, 0.0426, 0.5599], ["O", 0.6208, 0.1182, 0.4485], ["Ti", 0.5296, 0.7579, 0.9023], ["O", 0.8331, 0.8554, 0.4716], ["Ti", 0.5298, 0.8706, 0.7328], ["O", 0.1895, 0.3615, 0.5904], ["O", 0.9824, 0.8187, 0.7305]]}, "definitions": "The barrier for holes is the channel's valence edge less the insulator's, and that for electrons is the insulator's conduction edge less the channel's. By our own rule, the glass's valence edge passes over one filled level for every 20 anions, which in oxides usually puts it 0.2 to 0.7 eV under the highest, and with nitrogen can put it further. Its conduction edge passes over up to as many empty levels that are spread over fewer than ten atoms.", "notes_on_the_results": {"why_null": "Most of this design's stacks have no gap, so charge can cross their interfaces and pin the line-up. The mean barriers are left null, as are those of each stack with no gap."}, "run_times": ["r²SCAN and HSE06 on the channel's crystal in our DFT code (8 atoms): 26 s on 16 vCPUs (Intel Xeon).", "melt, quench and vibrations of the glass with PET-MAD, 6 runs (104 atoms): 1,913 to 2,524 s each on 4 vCPUs (AMD EPYC).", "r²SCAN relaxation of the glass in our DFT code, 6 runs (104 atoms): 261 to 782 s each on 16 vCPUs (AMD EPYC, Intel Xeon).", "levels of the glass in our DFT code, once with HSE06 and twice with dielectric-dependent PBE0, 6 runs (104 atoms): 285 to 558 s each on 16 vCPUs (AMD EPYC, Intel Xeon).", "melt and quench of the insulator on the channel with PET-MAD, 10 runs (224 atoms): 581 to 1,327 s each on 16 vCPUs (AMD EPYC, Intel Xeon).", "r²SCAN relaxation of the stack in our DFT code, 10 runs (224 atoms): 144 to 467 s each on 16 vCPUs (AMD EPYC, Intel Xeon)."]}